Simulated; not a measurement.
{"formula": "YbFe2O4", "space_group": "R-3m", "property": "sound speeds, the Debye temperature, and rough estimates of the thermal conductivity", "method": {"name": "Christoffel's equation for sound, starting from the crystal as relaxed in PBE+D3", "program": "dft", "in_general": "The elastic constants, from strained cells in the ground state's own method, give the speeds and the Debye temperature. Cahill's model gives the conductivity of a glass, and Slack's formula a rough one for the crystal, with no scattering calculated and the anharmonicity guessed from Poisson's ratio. In our test on 51 measured crystals, with r²SCAN's elastic constants, Slack's was typically off by a factor of 2.6, either way. The ground state's own program gives the stresses. Our own scripts fit the elastic constants to them, and apply the published formulas.", "caveats": ["The ground state's runs didn't search the filling of the open d or f shell, so a state of lower energy, perhaps with a gap, may have been missed."]}, "caution": "Some of these results are doubtful; see the notes after them.", "structure": {"cell": {"a": 3.422, "c": 25.365}, "sites": [["Yb", "3a", 0, 0, 0], ["Fe", "6c", 0, 0, 0.2151], ["O", "6c", 0, 0, 0.1298], ["O", "6c", 0, 0, 0.2893]], "relaxed_in": "PBE+D3", "starting_structure": "a measured one from the Crystallography Open Database"}, "values": {"longitudinal_sound_speed_of_a_polycrystal_in_km/s": null, "shear_sound_speed_of_a_polycrystal_in_km/s": null, "Debye_mean_of_the_sound_speeds_in_km/s": null, "highest_sound_speed_in_any_direction_in_km/s": null, "lowest_sound_speed_in_any_direction_in_km/s": null, "acoustic_impedance_of_a_polycrystal_in_MRayl": null, "Debye_temperature_from_the_elastic_constants_in_K": null, "least_lattice_thermal_conductivity_at_300_K_by_Cahill's_model_in_W/(m_K)": null, "lattice_thermal_conductivity_at_300_K_by_Slack's_formula_in_W/(m_K)": null}, "notes_on_the_results": {"notes": ["Sound, from the elastic constants by the DFT code's PBE+D3: there are no speeds to give.", "Stiffness: a strain of about 2% moves atoms by up to 0.08 Å, which gains up to 22 meV per atom, so the crystal is unstable or nearly so, and there are no reliable elastic constants.", "A linear fit to the stresses all the same gives, in GPa, C₁₁ = 200, C₁₂ = 111, C₁₃ = 112, C₃₃ = 148, C₄₄ = 59.4, C₁₄ = −2.5 (atoms relaxed under strains of about 2%, x along a and y in the plane of a and b, averaged over magnetic domains). Hill's mean of those gives a bulk modulus of 133 GPa and a shear modulus of 44.8 GPa. These numbers may be far off, and don't count as results."], "on_the_method": {"caveats": ["D3's coefficients change steeply with this crystal's size, which may have given it a false cell, energy, modulus or magnetic order."]}}, "run_times": {"this_calculation": ["PBE+D3 relaxation in a fixed cell for the elastic constants, with its SCF unconverged, 3 runs (14 atoms, 1,568 k-points, spin-polarised): 6.1 to 9.3 min each on 16 vCPUs (AMD EPYC), summing to 24 min.", "PBE+D3 relaxation in a fixed cell for the elastic constants, 9 runs (14 atoms, 1,568 k-points, spin-polarised): from 11 min (9 steps) to 32 min (12 steps) on 16 vCPUs (AMD EPYC), summing to 3.4 h.", "PBE+D3 single point for the elastic constants (14 atoms, 1,568 k-points, spin-polarised): 4.4 min on 16 vCPUs (AMD EPYC).", "Together these used 62 vCPU-hours."]}}